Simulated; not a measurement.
{"formula": "AlNbO4", "space_group": "C2/m", "property": "Seebeck coefficient against doping and temperature", "of": {"carriers": "electrons"}, "method": {"name": "Boltzmann equation at a constant relaxation time, on HSE06's bands with spin–orbit coupling, as our own script fitted them to its levels and r²SCAN's", "program": "The DFT code and BoltzTraP2 26.3.1", "known_error": "In our only tests with gaps over 1 eV in r²SCAN, on three oxides and TiCoSb, whose gaps reach 2.2 eV, it fell short of all 14 measured coefficients, typically by a third. Our checks add no k-points between the lines that a note describes, so a value can occasionally be off by several times what they show, above all where many bands cross near an edge, as in a supercell."}, "notes": ["Each mass is that of one parabolic band with as many electrons and the same conductivity or Seebeck coefficient.", "While one sign of carrier conducts, the coefficient depends on how the relaxation time changes with energy, and not on its length. The second set of values has scattering in proportion to the density of states, which in doped crystals missed measurements by more, nearly always falling short, and sometimes had the wrong sign.", "The highest power factor is sought among the dopings of 10¹⁷ to 10²¹ per cm³ that give the coefficient the carriers' own sign, and leave the Fermi level within 0.5 eV of the gap.", "Doping only moves the Fermi level in the static crystal's bands, which is crude at 10²¹ per cm³. Phonon drag and polarons are left out, and whether the crystal can be so doped or so heated isn't calculated.", "The remaining notes are on the crystal's structure and ground state.", "A crystal with this formula and space group has been made, but this one began from another, predicted structure, and needn't have the same arrangement of atoms.", "In a wide-gap oxide of Ti, V, Nb, Ta, Mo or W, the gap in r²SCAN is typically 0 to 15% below the measured edge of absorption, by our tests."], "caution": "Some of these results are doubtful; see the notes after them.", "structure": {"cell": {"a": 12.052, "b": 3.76, "c": 13.015, "beta": 106.65}, "sites": [["Al", "4i", 0.0946, 0, 0.3439], ["Al", "4i", 0.195, 0, 0.1537], ["Nb", "4i", 0.1074, 0, 0.8655], ["Nb", "4i", 0.1979, 0, 0.6347], ["O", "4i", 0.0573, 0, 0.188], ["O", "4i", 0.0621, 0, 0.683], ["O", "4i", 0.1332, 0, 0.0086], ["O", "4i", 0.1379, 0, 0.4924], ["O", "4i", 0.258, 0, 0.3223], ["O", "4i", 0.269, 0, 0.8289], ["O", "4i", 0.3522, 0, 0.1469], ["O", "4i", 0.3693, 0, 0.6525]], "relaxed_in": "r²SCAN", "starting_structure": "a calculated one from the Materials Project"}, "values": {"net_doping_per_cm3": [1e+18, 1e+19, 1e+20, 1e+21], "seebeck_coefficient_microvolt_per_K": {"300 K": [-592, -395, -210, -85], "600 K": [-700, -502, -308, -133], "900 K": [-749, -551, -354, -164]}, "seebeck_coefficient_with_scattering_by_density_of_states_microvolt_per_K": {"300 K": [-528, -330, -145, -49], "600 K": [-635, -438, -246, -109], "900 K": [-705, -507, -313, -146]}, "seebeck_coefficient_by_axis_microvolt_per_K": {"best conducting": {"300 K": [-609, -412, -227, -96], "600 K": [-719, -521, -326, -145], "900 K": [-764, -566, -368, -175]}, "second": {"300 K": [-567, -369, -180, -37], "600 K": [-646, -448, -252, -68], "900 K": [-686, -488, -290, -96]}, "third": {"300 K": [-536, -339, -153, -45], "600 K": [-635, -437, -244, -73], "900 K": [-683, -485, -288, -99]}}, "conductivity_over_relaxation_time_1e18_per_ohm_m_s": {"300 K": [0.014, 0.14, 1.4, 11], "600 K": [0.012, 0.12, 1.2, 10], "900 K": [0.01, 0.1, 1.0, 9.4]}, "conductivity_over_relaxation_time_by_axis_1e18_per_ohm_m_s": {"best conducting": {"300 K": [0.028, 0.27, 2.7, 26], "600 K": [0.026, 0.26, 2.6, 26], "900 K": [0.025, 0.25, 2.5, 24]}, "second": {"300 K": [0.012, 0.12, 1.1, 5.4], "600 K": [0.0074, 0.073, 0.69, 4.1], "900 K": [0.0049, 0.049, 0.47, 3.2]}, "third": {"300 K": [0.003, 0.03, 0.24, 1.0], "600 K": [0.0015, 0.015, 0.14, 0.8], "900 K": [0.00099, 0.0098, 0.093, 0.63]}}, "fermi_level_above_the_conduction_band_bottom_eV": {"300 K": [-0.11, -0.05, 0.02, 0.13], "600 K": [-0.29, -0.17, -0.05, 0.11], "900 K": [-0.49, -0.31, -0.13, 0.08]}, "conductivity_mass_in_electron_masses": {"300 K": [2.0, 2.0, 2.1, 2.6], "600 K": [2.4, 2.4, 2.4, 2.8], "900 K": [2.7, 2.7, 2.8, 3.0]}, "seebeck_mass_in_electron_masses": {"300 K": [2.1, 2.2, 2.2, 3.0], "600 K": [2.5, 2.5, 2.5, 2.6], "900 K": [2.4, 2.4, 2.4, 2.3]}, "highest_power_factor_over_relaxation_time_1e10_W_per_m_K2_s": {"300 K": 8.3, "600 K": 18, "900 K": 25}, "doping_at_that_power_factor_per_cm3": {"300 K": 7e+20, "600 K": 7e+20, "900 K": 9e+20}, "seebeck_coefficient_at_that_power_factor_microvolt_per_K": {"300 K": -101, "600 K": -158, "900 K": -173}, "gap_of_these_bands_eV": 4.5}, "ground_state": {"method": "r²SCAN", "program": "dft", "energy_above_hull_meV_per_atom": 39, "magnetic_order": "none"}, "notes_on_the_results": {"notes": ["The bands are r²SCAN's, corrected by a fit to HSE06's own levels at 39 k-points. Near the edges the fit misses a point that is left out of it by about 2 meV, on average.", "The bands have a gap of 4.50 eV.", "The sums count the calculated bands' states within 1.2 eV of the band edges, with BoltzTraP2's limit on the Fermi function's argument (fd._FD_XMAX) set to 60. For the second set, our script finds the mean squared velocity at each energy in bins of 0.005 meV, on up to eight randomly shifted k-meshes.", "BoltzTraP2 interpolated the bands from 1,025 k-points that symmetry leaves distinct, and misses further points near the edges by about 1 meV. The crystal's lattice planes lie up to 12.5 Å apart, so each k-point near a band edge was put on a line of 16 across the zone, at right angles to those planes. As a check, the sums were repeated with lines of half as many, and with a Fourier series that is smoother from one line to the next, each time with other random shifts. That changes the given tables of Seebeck coefficients and conductivities by 1% or less, with a coefficient's size taken as at least 86 μV/K and at most 500.", "The values without an axis are for grains of all orientations side by side. In so low a symmetry the axes are the conductivity's principal ones, which are found anew at each doping and temperature. It can conduct under 5% as well along the third as it does at best, so the coefficient there is of little use.", "The remaining notes are on the crystal's structure and ground state.", "The crystal lies 39 meV per atom above another structure of this formula, one from the Materials Project in space group C2/m too but with its atoms arranged differently."]}, "run_times": {"this_property": ["r²SCAN+SOC single point with band energies, 4 runs (24 atoms, 36 k-points): from 16 s (bands at 8 k-points) to 70 s (bands at 80 k-points) on 16 vCPUs (Intel Xeon), summing to 2.4 min.", "Gaussian-process model of a hybrid's correction to the bands, 3 runs: 2 s each on 4 vCPUs (AMD EPYC), summing to 6 s.", "HSE06+SOC single point with band energies, 4 runs (24 atoms, 25 k-points, light settings): from 90 s (bands at 6 k-points) to 1.9 min (bands at 9 k-points) on 32 vCPUs (Intel Xeon), summing to 6.8 min.", "r²SCAN+SOC single point with band energies, 11 runs (24 atoms, 36 k-points): from 28 s to 2.8 min (both of those: bands at 85 k-points) on 16 vCPUs (Intel Xeon), summing to 16 min.", "BoltzTraP2, band interpolation and Boltzmann transport, 3 runs (24 atoms, 15 bands): from 17 s (517 irreducible k-points) to 39 s (1,025 irreducible k-points) on 4 vCPUs (AMD EPYC), summing to 93 s.", "Together these used 8.6 vCPU-hours."]}}